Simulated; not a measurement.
{"formula": "RhTe2S6", "space_group": "C2/m", "property": "optical response and colour of a metal", "method": {"name": "r²SCAN+rVV10", "program": "dft", "known_error": "In our tests on 21 metals, its reflectance near 633 nm missed the measured one by 4 percentage points in the median, but by 19 to 28 in copper, TiN and AuAl₂, and in an earlier test by 38 in VN."}, "notes": ["The spectrum is that of independent particles, without local fields or spin–orbit coupling. The free electrons' damping isn't calculated, but taken as 0.1 eV. The transitions between bands are smeared by 0.1 eV, and their lifetimes, which would smooth peaks and dips, are left out.", "A reflectance is a flat surface's at normal incidence, and the colour is that of its mirror reflection in daylight. They and ε are means over polarisations. The film is free-standing and has that mean ε, and the sunlight is AM1.5G. The sphere is far smaller than the wavelength, and a value for a range is a mean over photon energy.", "Local fields would change ε most for light polarised perpendicular to its chains.", "The lowest plasmon is taken as the first energy at which ε₁ rises through zero with an ε₂ under 2, or under 5 if that zero is sharp. The strongest peak of energy loss can lie far higher."], "values": {"unscreened_plasma_energy_of_free_electrons_eV": 1.46, "least_unscreened_plasma_energy_over_polarisations_eV": 0.66, "polarisation_of_plasmon_and_onset": "in the direction in which the crystal conducts best", "lowest_plasmon_eV": 7.3, "interband_onset_eV": 0.39, "reflectance_percent": {"450 nm": 41, "550 nm": 38, "633 nm": 37, "650 nm": 36}, "permittivity_at_633_nm": {"ε1": 15, "ε2": 5.1}, "interband_ε2": {"0.5 eV": 9.4, "0.75 eV": 8.4, "1 eV": 6.0, "1.25 eV": 4.6, "1.5 eV": 3.2, "2 eV": 5.6, "3 eV": 15, "5 eV": 11}, "colour_CIELAB": {"L*": 68, "a*": -1, "b*": -3, "C*": 3}, "sunlight_absorbed_by_an_opaque_piece_percent": 64, "daylight_through_a_10_nm_film_percent": 38, "width_of_hyperbolic_range_eV": 0.1, "absorption_of_a_small_sphere_in_water_um2_per_um3": {"400 to 700 nm": 5.3, "700 to 1350 nm": 2.6}, "mean_interband_ε2_from_800_to_2500_nm": 6.7}, "structure": {"cell": {"a": 11.775, "b": 3.591, "c": 10.593, "beta": 114.55}, "sites": [["Rh", "2a", 0, 0, 0], ["Te", "4i", 0.34, 0, 0.6777], ["S", "4i", 0.0175, 0, 0.7866], ["S", "4i", 0.3313, 0, 0.3835], ["S", "4i", 0.3536, 0, 0.9186]], "relaxed_in": "r²SCAN+rVV10", "starting_structure": "a calculated one from the Alexandria database"}, "ground_state": {"method": "r²SCAN+rVV10", "program": "dft", "energy_above_hull_meV_per_atom": 91, "magnetic_order": "none"}, "notes_on_the_results": {"notes": ["The free electrons' plasma energy is 1.46 eV (2.2 along b, 1.1 at 15° from a and 0.7 at 40° from c). The plasmon is given for light polarised in the direction in which the crystal conducts best. That polarisation's ε₁ first rises through zero at 0.48 eV, but with an ε₂ of 7.7 that is too damped to count as a plasmon. The lowest zero that is sharp, or has little loss, is the plasmon at 7.30 eV.", "Up to 8 eV, the mean ε₂ of the transitions between bands has local peaks of 13 at 0.6 eV and 20 at 4.1 eV. For light polarised in the direction in which the crystal conducts best, the ε₂ of the transitions between bands first reaches 1 at 0.39 eV. A clear window, in which it stays under 1 just above the plasmon, is looked for only where the plasmon lies under 5 eV.", "At 633 nm, by axis, ε is 10 + 4.0i at 27° from c, 16 + 6.9i at 51° from a and 20 + 4.5i along b. Depending on the polarisation, the reflectance runs from 30 to 41%, a contrast of 11 points.", "Between 0.5 and 5 eV, a small sphere of it in water absorbs with its most prominent peak at 1.00 eV, where its cross-section for each volume is 3.2 μm² per μm³ and ε is 8.1 + 7.9i for the polarisation that absorbs most. By 5 eV that cross-section has risen further, to 46. The sphere's plasmon needs ε₁ near −3.5 and a small ε₂.", "From 0.3 eV, the lowest energy that is looked at, to 0.40 eV the crystal is hyperbolic: ε₁ is negative for one polarisation and positive for another, and in both larger in size than ε₂. The loss matters least at 0.30 eV, where ε is −30 + 16i along b and 27 + 2.7i nearly perpendicular to the ab plane. Its upper end is set by the negative ε₁, and just beyond it ε is −7.1 + 8.0i along b."]}, "run_times": {"this_property": ["r²SCAN+rVV10 single point with independent-particle optics (9 atoms, 288 k-points, 144-point k-mesh for the optics, 106 bands, k·p interpolation between the k-points): 27 s on 16 vCPUs (AMD EPYC)."]}}